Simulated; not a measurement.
{"material": "amorphous SiO₂/largely crystalline HfO₂ with an oxide layer of 50% Cs and 50% Te", "family": "dipole layers between amorphous silica and largely crystalline hafnia", "design": {"dopant": "Te", "codopant": "Cs", "share": 50}, "added_cations_1e14_per_cm2": {"Cs": 3.63, "Te": 3.63}, "method": "Learned potentials made this structure. NEP89 quenched the two films, and PET-MAD relaxed them, and then, with every mass set to 25 u, melted the middle of the stack at 5000 K, held it at 3200 K for 4.5 ps, cooled it to 1400 K in 9 ps and then to 100 K, and relaxed it. r²SCAN at 500 eV (PAW, Γ point, dipole correction) then relaxed it for up to 12 steps, towards 0.12 eV/Å. Atoms tagged 0 stayed where the potentials put them, and those tagged 2 moved as one body. The undoped stacks' and crystalline oxides' values were calculated beforehand in the DFT code, with the same PAW files. A threshold shift is the vacuum step of a blank, which is the same stack with a layer of HfO₂, less this stack's.", "check_against_measurements": "This method missed its check: for six elements, differences between mean shifts were 0.32 V off, where 0.25 was allowed and predicting no change gives 0.44. That supports a large change's direction, and not its size. The other quantities are unchecked. No measured shift was compared for Cs. No measured shift was compared for Te.", "limits": "There is no silicon channel, gate metal or fixed charge, and the layer was put at the interface by hand. The potentials have no explicit long-range electrostatics. PET-MAD's energies favour large dipoles more than r²SCAN's do, so it probably exaggerates differences between layers. The slab's free faces can set its gap. The melt's height is fixed by an assumed volume for each oxide, which the added thickness mostly repeats.", "note": "This is one small glass. Its step scatters from glass to glass by 0.6 to 1.2 V, depending on the layer, so only the mean of many is a prediction. A state's shares are as the DFT code divides it among the atoms, and another division would give other shares.", "zero_of_the_shifts": "The blank only adds HfO₂ to HfO₂, which should shift nothing, yet its vacuum step lies 0.26 ± 0.05 V from that of the stack with no layer, for an unknown cause. So the zero of these shifts is unsure by about that much, and those from the blank were mostly more negative than the measured ones.", "threshold_shift_of_all_cells_V": {"mean": -1.445, "standard_error": 0.093, "cells": 127, "mean_from_the_stack_with_no_layer": -1.183}, "r2SCAN": {"vacuum_step_hafnia_less_silica_eV": -0.76, "slab_gap_eV": 3.489, "highest_filled_state_shares": {"O": 0.73, "Si": 0.0, "Hf": 0.03, "Te": 0.23, "Cs": 0.01}, "lowest_empty_state_shares": {"O": 0.44, "Si": 0.01, "Hf": 0.08, "Te": 0.42, "Cs": 0.05}, "threshold_shift_V": -0.867, "largest_force_left_eV_per_angstrom": 0.093, "dopants": {"Cs": {"effective_coordination_number": 5.95, "oxygen_bond_angstrom": 3.151, "share_of_its_oxygens_on_Si": 0.36, "share_of_its_oxygens_on_Hf": 0.5}, "Te": {"effective_coordination_number": 3.1, "oxygen_bond_angstrom": 1.904, "share_of_its_oxygens_on_Si": 0.08, "share_of_its_oxygens_on_Hf": 0.62}}, "Si_O_Si_bridges": 48, "oxygens_on_one_Si": 1, "O_O_bonds": 0}, "structure_from_the_learned_potentials": {"cell_angstrom": [10.5, 10.5, 30.0], "elements": "O O O Si O Si Si Si O O O O O O Si O Si Si O O O O O O Si O Si O O Si Si Si O Si O O O Si Si O O O O O O O O Si O O O Si O Si O O O O O O Si O Si O Si O Si O Si O Si O O O O O O O Hf O O O O O O Hf Hf Hf O Hf O Hf O O Hf O O O O O O O O O O Hf O O Hf O O O O Hf O Hf Hf O O O O Hf O Hf O O Hf O O O Hf Hf O O Hf Hf Hf Hf O Hf Hf O O Hf Te O O O O O O Te Cs Cs Cs Cs O O O O Te Te", "tags": "101000111111111001111000110001010101111100111011101011100000001001110000112112112122122211111222121211211222112211112222212112211111212222212221111111111111111111", "positions_angstrom": [[6.009, 7.859, 11.431], [4.009, 0.845, 5.602], [1.192, 1.391, 11.772], [4.506, 9.771, 5.717], [3.148, 3.468, 6.069], [2.521, 4.906, 6.665], [3.304, 4.826, 9.583], [9.068, 2.966, 9.087], [5.614, 10.341, 12.227], [7.877, 3.006, 10.201], [3.156, 8.24, 17.957], [10.144, 9.059, 12.894], [1.837, 5.374, 9.983], [7.872, 4.607, 12.317], [5.298, 1.412, 11.953], [4.399, 2.02, 7.962], [7.486, 9.611, 5.908], [3.986, 1.939, 9.499], [3.7, 1.35, 12.418], [3.044, 0.68, 9.942], [7.933, 9.7, 11.548], [7.993, 0.663, 5.767], [10.472, 0.589, 6.151], [8.596, 8.468, 5.494], [6.39, 9.392, 11.167], [7.068, 6.043, 10.256], [9.773, 7.464, 6.05], [3.448, 8.718, 5.005], [9.188, 4.302, 8.179], [2.559, 0.554, 11.482], [3.411, 1.947, 6.664], [8.24, 5.864, 11.314], [0.634, 7.739, 5.16], [0.231, 2.671, 11.504], [2.069, 1.305, 7.322], [2.363, 9.452, 11.768], [8.522, 7.181, 12.252], [9.104, 8.611, 11.715], [0.817, 5.512, 11.203], [10.453, 2.767, 9.921], [2.666, 6.396, 5.957], [0.243, 10.16, 8.547], [9.642, 8.432, 10.208], [3.157, 3.251, 9.913], [1.421, 6.917, 11.877], [9.349, 5.873, 5.977], [5.976, 9.818, 9.664], [2.339, 7.995, 10.914], [1.557, 8.134, 9.508], [8.902, 1.745, 8.045], [5.315, 1.865, 10.409], [9.834, 4.478, 6.69], [4.685, 5.325, 10.258], [7.85, 3.05, 11.837], [0.862, 4.096, 12.063], [1.863, 9.152, 6.846], [10.144, 7.732, 7.626], [6.03, 9.548, 5.135], [9.42, 3.087, 5.885], [0.948, 4.583, 6.839], [9.185, 1.55, 6.445], [3.348, 5.159, 8.023], [5.479, 6.792, 10.196], [7.209, 9.273, 7.471], [2.166, 7.961, 5.731], [6.551, 2.308, 12.538], [0.119, 8.584, 8.933], [9.764, 5.606, 10.724], [1.078, 0.036, 7.207], [4.611, 9.432, 7.314], [5.838, 8.989, 8.269], [5.655, 7.423, 8.657], [10.408, 7.67, 17.42], [0.726, 2.835, 19.251], [1.681, 4.308, 24.942], [2.988, 7.994, 20.884], [0.546, 6.011, 19.417], [4.12, 0.799, 24.992], [1.375, 9.011, 17.368], [5.816, 4.475, 21.291], [1.716, 2.561, 22.986], [5.999, 2.641, 19.403], [1.68, 0.808, 24.939], [6.933, 7.802, 24.943], [8.583, 2.916, 19.204], [5.558, 4.302, 23.469], [0.31, 4.304, 23.467], [8.226, 6.051, 24.567], [0.855, 4.287, 21.339], [7.394, 2.43, 20.844], [8.88, 0.291, 16.584], [1.825, 6.208, 20.912], [5.859, 6.217, 19.214], [4.123, 4.301, 24.993], [5.557, 0.8, 23.47], [9.371, 0.804, 24.995], [8.432, 4.315, 21.322], [1.718, 9.552, 22.985], [10.038, 2.858, 16.817], [9.374, 4.303, 24.992], [0.589, 9.256, 19.271], [3.917, 1.543, 17.56], [9.689, 2.556, 23.177], [3.57, 2.938, 20.121], [0.469, 7.764, 21.323], [8.224, 9.55, 24.568], [9.694, 9.556, 23.179], [4.441, 2.55, 23.179], [7.066, 9.546, 20.799], [8.628, 8.245, 15.189], [6.968, 6.053, 22.983], [9.692, 6.053, 23.173], [3.346, 5.735, 19.706], [4.852, 4.35, 19.483], [5.756, 7.717, 21.329], [9.779, 4.339, 19.86], [8.223, 2.553, 24.57], [4.443, 9.55, 23.177], [6.969, 9.547, 22.986], [6.932, 4.305, 24.939], [1.682, 7.801, 24.936], [4.776, 0.995, 19.373], [1.719, 6.049, 22.98], [9.722, 7.67, 19.378], [8.088, 9.027, 18.769], [4.443, 6.05, 23.176], [0.307, 0.806, 23.469], [5.376, 9.481, 19.474], [0.624, 0.793, 21.394], [5.743, 0.834, 21.294], [1.663, 9.593, 20.9], [1.83, 2.349, 20.819], [9.374, 7.801, 24.989], [8.239, 0.641, 20.808], [0.31, 7.802, 23.464], [5.561, 7.8, 23.47], [2.974, 6.05, 24.565], [2.973, 2.552, 24.568], [4.123, 7.8, 24.993], [7.18, 6.118, 20.865], [2.974, 9.549, 24.567], [6.966, 2.551, 22.987], [6.93, 0.801, 24.939], [4.418, 7.688, 19.509], [7.402, 9.778, 17.124], [4.864, 4.217, 17.414], [8.304, 7.88, 20.952], [8.554, 5.912, 19.261], [3.819, 7.541, 10.627], [6.48, 0.7, 17.906], [9.303, 2.404, 12.287], [4.825, 2.638, 16.31], [1.022, 1.531, 14.698], [7.852, 4.993, 16.529], [4.316, 8.05, 14.039], [1.827, 4.959, 16.926], [2.922, 0.488, 20.209], [1.184, 8.873, 15.261], [3.477, 3.177, 15.202], [1.086, 0.492, 17.306], [10.256, 7.856, 14.47], [10.009, 1.469, 18.038]]}, "structure_after_r2SCAN": {"cell_angstrom": [10.5, 10.5, 30.0], "elements": "O O O Si O Si Si Si O O O O O O Si O Si Si O O O O O O Si O Si O O Si Si Si O Si O O O Si Si O O O O O O O O Si O O O Si O Si O O O O O O Si O Si O Si O Si O Si O Si O O O O O O O Hf O O O O O O Hf Hf Hf O Hf O Hf O O Hf O O O O O O O O O O Hf O O Hf O O O O Hf O Hf Hf O O O O Hf O Hf O O Hf O O O Hf Hf O O Hf Hf Hf Hf O Hf Hf O O Hf Te O O O O O O Te Cs Cs Cs Cs O O O O Te Te", "tags": "101000111111111001111000110001010101111100111011101011100000001001110000112112112122122211111222121211211222112211112222212112211111212222212221111111111111111111", "positions_angstrom": [[6.002, 7.877, 11.441], [4.009, 0.845, 5.602], [1.194, 1.421, 11.831], [4.506, 9.771, 5.717], [3.148, 3.468, 6.069], [2.521, 4.906, 6.665], [3.306, 4.845, 9.587], [9.073, 2.966, 9.087], [5.637, 10.364, 12.214], [7.876, 3.017, 10.191], [2.896, 8.662, 18.22], [10.132, 9.123, 12.928], [1.835, 5.384, 9.981], [7.862, 4.63, 12.304], [5.308, 1.426, 11.944], [4.399, 2.02, 7.962], [7.486, 9.611, 5.908], [3.981, 1.955, 9.501], [3.718, 1.367, 12.428], [3.023, 0.716, 9.959], [7.946, 9.706, 11.523], [7.993, 0.663, 5.767], [10.472, 0.589, 6.151], [8.596, 8.468, 5.494], [6.404, 9.4, 11.161], [7.077, 6.079, 10.263], [9.773, 7.464, 6.05], [3.448, 8.718, 5.005], [9.188, 4.302, 8.179], [2.553, 0.586, 11.506], [3.411, 1.947, 6.664], [8.248, 5.894, 11.321], [0.634, 7.739, 5.16], [0.236, 2.693, 11.514], [2.069, 1.305, 7.322], [2.353, 9.478, 11.758], [8.536, 7.198, 12.274], [9.124, 8.628, 11.742], [0.819, 5.533, 11.204], [10.457, 2.767, 9.927], [2.666, 6.396, 5.957], [0.243, 10.16, 8.547], [9.678, 8.43, 10.235], [3.163, 3.271, 9.916], [1.419, 6.939, 11.87], [9.349, 5.873, 5.977], [5.971, 9.822, 9.659], [2.336, 8.014, 10.909], [1.575, 8.141, 9.488], [8.902, 1.745, 8.045], [5.315, 1.87, 10.399], [9.834, 4.478, 6.69], [4.684, 5.347, 10.262], [7.846, 3.076, 11.825], [0.871, 4.116, 12.063], [1.863, 9.152, 6.846], [10.144, 7.732, 7.626], [6.03, 9.548, 5.135], [9.42, 3.087, 5.885], [0.948, 4.583, 6.839], [9.185, 1.55, 6.445], [3.348, 5.159, 8.023], [5.482, 6.81, 10.206], [7.209, 9.273, 7.471], [2.166, 7.961, 5.731], [6.549, 2.336, 12.526], [0.125, 8.584, 8.939], [9.766, 5.617, 10.728], [1.078, 0.036, 7.207], [4.611, 9.432, 7.314], [5.838, 8.989, 8.269], [5.655, 7.423, 8.657], [10.116, 8.129, 17.619], [0.494, 3.263, 19.478], [1.46, 4.738, 25.184], [2.742, 8.433, 21.124], [0.31, 6.457, 19.649], [3.899, 1.229, 25.234], [1.131, 9.424, 17.58], [5.605, 4.866, 21.504], [1.495, 2.991, 23.227], [5.752, 3.058, 19.585], [1.459, 1.238, 25.18], [6.712, 8.232, 25.185], [8.339, 3.366, 19.441], [5.337, 4.732, 23.711], [0.089, 4.734, 23.708], [8.005, 6.481, 24.808], [0.618, 4.72, 21.575], [7.123, 2.89, 21.069], [8.569, 0.796, 16.815], [1.579, 6.653, 21.154], [5.616, 6.62, 19.442], [3.902, 4.731, 25.235], [5.336, 1.23, 23.712], [9.15, 1.234, 25.236], [8.214, 4.762, 21.577], [1.497, 9.982, 23.226], [9.813, 3.286, 17.042], [9.153, 4.733, 25.234], [0.367, 9.672, 19.481], [3.563, 1.971, 17.875], [9.468, 2.985, 23.418], [3.343, 3.371, 20.421], [0.223, 8.207, 21.559], [8.003, 9.98, 24.81], [9.473, 9.986, 23.421], [4.22, 2.98, 23.421], [6.834, 9.983, 21.045], [8.462, 8.773, 15.199], [6.747, 6.483, 23.225], [9.471, 6.483, 23.415], [3.117, 6.162, 19.989], [4.592, 4.758, 19.709], [5.519, 8.121, 21.569], [9.541, 4.778, 20.112], [8.002, 2.982, 24.811], [4.222, 9.98, 23.418], [6.748, 9.977, 23.228], [6.712, 4.735, 25.181], [1.461, 8.231, 25.178], [4.524, 1.398, 19.623], [1.498, 6.479, 23.222], [9.477, 8.11, 19.605], [7.857, 9.516, 19.01], [4.222, 6.48, 23.418], [0.086, 1.236, 23.711], [5.139, 9.896, 19.745], [0.383, 1.223, 21.633], [5.493, 1.285, 21.527], [1.414, 10.028, 21.134], [1.589, 2.778, 21.065], [9.153, 8.231, 25.231], [7.968, 1.096, 21.034], [0.089, 8.232, 23.706], [5.34, 8.23, 23.711], [2.753, 6.48, 24.807], [2.752, 2.982, 24.81], [3.902, 8.23, 25.235], [6.937, 6.546, 21.1], [2.753, 9.979, 24.809], [6.745, 2.981, 23.228], [6.709, 1.231, 25.181], [4.174, 8.102, 19.767], [7.166, 10.208, 17.355], [4.49, 4.614, 17.618], [8.061, 8.314, 21.172], [8.315, 6.345, 19.496], [3.817, 7.56, 10.64], [6.11, 1.062, 18.044], [9.297, 2.44, 12.28], [4.402, 3.01, 16.562], [0.556, 1.823, 14.81], [7.554, 5.245, 16.856], [4.194, 8.276, 14.009], [1.495, 5.403, 17.111], [2.667, 0.923, 20.448], [0.981, 9.224, 15.445], [2.989, 3.445, 15.506], [0.802, 0.892, 17.47], [10.08, 8.178, 14.676], [9.797, 1.912, 18.265]]}, "run_times": ["melt and quench of 2 cells with the learned potential PET-MAD, 64 runs (162 atoms): 2,031 to 5,428 s each on 4 vCPUs (AMD EPYC, Intel Xeon).", "r²SCAN relaxation, 127 runs (162 atoms): 138 to 1,164 s each on 16 vCPUs (AMD EPYC, Intel Xeon).", "HSE06 single point, 4 runs (162 atoms): 661 to 1,314 s each on 16 vCPUs (AMD EPYC, Intel Xeon)."]}